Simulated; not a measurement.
{"formula": "CdSiAs2", "space_group": "I-42d", "property": "Pockels effect", "method": {"name": "r²SCAN perturbation theory for χ⁽²⁾, the Raman tensors, the Born charges and the vibrations at Γ, in a clamped cell at 0 K and at low optical frequency", "program": "The DFT code, with our own scripts for combining those by Veithen, Gonze and Ghosez's formula", "known_error": "In our tests on three crystals whose gaps in r²SCAN are under 1.5 eV, CdSe's r was 0.9 times the measured one, GaAs's 1.4 times, and CuCl's had the wrong sign."}, "notes": ["r is in Voigt's notation, with x, y and z along a, b and c. Symmetry gives the entries that aren't listed, and all change sign in the inverted crystal.", "Each largest value is over all polarisations of the light and directions of the field. The field's sense, which isn't given, is the one that makes r positive, and its parts' signs follow that.", "A field E changes the refractive index n by −n³rE/2."], "caution": "Some of these results are doubtful; see the notes after them.", "values": {"largest_r_pm_per_V": 4.28, "largest_n3r_pm_per_V": 165, "largest_n3r_over_the_permittivity_along_the_field_pm_per_V": 11.9, "of_the_largest_r": {"light_polarised": "at θ = 57° from z and φ = 45° from x", "field": "at θ = 50° from z and φ = 45° from x", "electrons_part_pm_per_V": 4.58, "ions_part_pm_per_V": -0.3, "clamped_permittivity_along_the_field": 13.9, "vibrations_that_give_most": [{"frequency_cm-1": 116, "part_pm_per_V": -0.22, "kinetic_energy": "51% on As, 33% on Cd and 16% on Si"}, {"frequency_cm-1": 83, "part_pm_per_V": 0.18, "kinetic_energy": "43% on Cd, 39% on As and 18% on Si"}, {"frequency_cm-1": 367, "part_pm_per_V": -0.12, "kinetic_energy": "70% on Si and 30% on As"}]}, "r_pm_per_V": {"r63": -3.88, "r41": -3.61}, "electrons_parts_pm_per_V": {"r63": -3.95, "r41": -3.99}, "ions_parts_pm_per_V": {"r63": 0.07, "r41": 0.38}, "refractive_indices_for_light_polarised": {"across c": 3.385, "along c": 3.37}}, "structure": {"cell": {"a": 5.918, "c": 10.934}, "sites": [["Cd", "4a", 0, 0, 0], ["Si", "4b", 0, 0, 0.5], ["As", "8d", 0.2905, 0.25, 0.125]], "relaxed_in": "r²SCAN", "starting_structure": "a calculated one from the Materials Project"}, "ground_state": {"method": "r²SCAN", "program": "dft", "energy_above_hull_meV_per_atom": 0, "magnetic_order": "none"}, "notes_on_the_results": {"notes": ["The electrons' response keeps r²SCAN's own gap, which is about 1.1 eV on its k-mesh, though a mesh can miss the band edges. The cell is clamped, as above its acoustic resonances, so the part that a piezoelectric strain adds is left out.", "The product n³r is largest for about the same light and field as r.", "The ratio of n³r to the clamped permittivity along the field is largest for about the same light and field as r.", "The k-points, the basis and the real-space grids leave an error of up to about 21% of the largest entry of χ⁽²⁾ or of the Raman tensors. That is the program's own bound, whose part from the k-points was 2 to 25 times the true error in our tests.", "The remaining notes are on the crystal's structure and ground state.", "At its size, the gap in r²SCAN is typically 20 to 40% too narrow, by our tests, and can be under half the real one."]}, "run_times": {"this_property": ["r²SCAN DFPT Raman tensors and χ⁽²⁾ with their ground state, 2 runs (8 atoms, 1,200-point k-mesh for the field's response in a reduced basis): 48 min (6×6×6 k-mesh) and 86 min (4×4×4 k-mesh) on 16 vCPUs (AMD EPYC).", "r²SCAN DFPT Γ-point phonons, permittivity and Born charges with their ground state (8 atoms, 147 k-points, 256-point k-mesh for the field's response in a reduced basis): 6.3 min on 16 vCPUs (Intel Xeon).", "r²SCAN DFPT permittivity and Born charges with their ground state (8 atoms, 432 k-points, 1,344-point k-mesh for the field's response in a reduced basis): 22 min on 16 vCPUs (Intel Xeon).", "Together these used 43 vCPU-hours."]}}